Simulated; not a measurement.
{"formula": "C9H18S2Te", "space_group": "P2_1", "property": "spin–orbit splittings at the band edges", "method": {"name": "r²SCAN with spin–orbit coupling", "program": "dft", "known_error": "In our tests on 11 semiconductors with no atom heavier than tellurium, r²SCAN's split-off energies were typically 5% under the measured ones (in Carrier and Wei, arXiv:cond-mat/0403409), while its gaps are usually too narrow, and its spin splittings have had only one test against measurement (Sakano et al., arXiv:1205.3005)."}, "notes": ["The bands, and so the gap, were made self-consistent with spin–orbit coupling, with no atom moved.", "Coordinates of k are in the reciprocal axes of the conventional cell.", "The remaining notes are on the crystal's structure and ground state.", "In a crystal of molecules, the gap in r²SCAN+rVV10 was typically 35 to 45% narrower than by G₀W₀ in our tests."], "structure": {"cell": {"a": 7.687, "b": 5.427, "c": 13.693, "beta": 94.34}, "sites": [["C", "2a", 0.0027, 0, 0.3649], ["C", "2a", 0.0267, 0.6839, 0.2284], ["C", "2a", 0.0735, 0.2705, 0.6862], ["C", "2a", 0.2636, 0.8415, 0.059], ["C", "2a", 0.3023, 0.2311, 0.4501], ["C", "2a", 0.3778, 0.326, 0.3574], ["C", "2a", 0.4182, 0.9149, 0.1288], ["C", "2a", 0.4467, 0.1917, 0.1329], ["C", "2a", 0.4561, 0.6943, 0.6658], ["H", "2a", 0.0297, 0.1394, 0.3103], ["H", "2a", 0.0214, 0.0069, 0.7999], ["H", "2a", 0.0783, 0.1196, 0.6328], ["H", "2a", 0.0868, 0.5798, 0.5856], ["H", "2a", 0.1657, 0.6682, 0.25], ["H", "2a", 0.2092, 0.3087, 0.7117], ["H", "2a", 0.2023, 0.3566, 0.4735], ["H", "2a", 0.2592, 0.643, 0.0466], ["H", "2a", 0.2659, 0.9322, 0.9878], ["H", "2a", 0.2788, 0.306, 0.2964], ["H", "2a", 0.3267, 0.2867, 0.149], ["H", "2a", 0.3499, 0.7384, 0.6109], ["H", "2a", 0.4033, 0.2162, 0.5107], ["H", "2a", 0.4009, 0.8427, 0.2021], ["H", "2a", 0.4033, 0.5238, 0.3652], ["H", "2a", 0.4821, 0.26, 0.062], ["H", "2a", 0.4629, 0.3261, 0.8938], ["H", "2a", 0.4742, 0.4943, 0.6653], ["Te", "2a", 0.0103, 0.9422, 0.1064], ["S", "2a", 0.2059, 0.9263, 0.4359], ["S", "2a", 0.3753, 0.7883, 0.7812]], "relaxed_in": "r²SCAN+rVV10", "starting_structure": "a measured one from the Crystallography Open Database"}, "values": {"r²SCAN_gap_without_the_coupling_eV": 3.41, "r²SCAN_gap_with_the_coupling_eV": 3.38, "valence_top_at": "near k = (0.08, 0.29, 0.04)", "conduction_bottom_at": "near k = (0, 0.17, 0)", "valence_spin_splitting_meV": 15, "conduction_spin_splitting_meV": 48, "conduction_spin_splitting_coefficient_α_eV_Å": 0.14}, "ground_state": {"method": "r²SCAN+rVV10", "program": "dft", "energy_above_hull_meV_per_atom": 97, "magnetic_order": "none"}, "notes_on_the_results": {"notes": ["Without the coupling, neither edge is a threefold level that lies clear of the other bands, so no split-off energy is given.", "Spins at the valence edge: the band's two branches lie 15 meV apart. The edge is a valley away from the k-points at which time reversal makes them meet, so it has no linear coefficient. Of such points the band comes nearest to the edge at Γ, 55 meV lower, near which its branches part by 2αk, with α of 0.11 eV Å along [1 0 0] and next to nothing across it.", "Spins at the conduction edge: the band's two branches lie 48 meV apart. The edge lies 0.193 Å⁻¹ from Γ, where time reversal makes them meet, and 20 meV lower than the band there. Near Γ they part by 2αk, with a linear coefficient α of 0.14 eV Å along [0 1 0], 0.11 roughly along [1 0 0], and next to nothing at right angles to both. The spins point towards the point or away from it, in a radial pattern, one way where k lies roughly along [2 0 1] and the other way where it lies across that. Their component along any one axis makes up at most 57% of their squared length, with each direction of k weighted by its splitting squared. Rashba's pattern makes up 6% of the spins' squared length, with the same weights."]}, "run_times": {"this_property": ["r²SCAN single point, 2 runs (60 atoms): 12 s (18 k-points) and 44 s (80 k-points) on 16 vCPUs (Intel Xeon).", "r²SCAN single point with band energies, 2 runs (60 atoms, 18 k-points): 14 s (bands at 14 k-points) and 39 s (bands at 49 k-points) on 16 vCPUs (Intel Xeon).", "r²SCAN+SOC single point with band energies (60 atoms, 18 k-points, with a search for the band edges over many further k-points): 3.0 min on 16 vCPUs (Intel Xeon).", "Together these used 76 vCPU-minutes."]}}